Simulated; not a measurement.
{"formula": "CsRbRu2S4", "space_group": "Cm", "property": "orbital make-up of the electronic states", "method": {"name": "r²SCAN+rVV10, with Löwdin's projections of the states", "program": "our DFT code", "known_error": "In our tests on 61 crystals, our DFT code and VASP agreed within 0.05 eV on a centre and 1 point on a share nine times in ten, but another choice of orbitals often changes a share by 10 to 60% of itself, and typically moves a centre by 0.1 eV, or by 0.3 for an early metal's d and 0.7 for a metal's p."}, "notes": ["Our DFT code projects the states on free atoms' orbitals, made orthogonal by Löwdin's method, and our own script averages over energy, so counts and shares are approximate.", "A shell's centre is the mean energy of the middle 80% of its filled states, over all its element's atoms, and its marks are the means around their 10% and 90% points. Its count includes its share of the bonds, so a formally empty shell has one too.", "Energies are from the valence-band top, and states are counted down to −12 eV, or −17 for Cs 5p, Rb 4p and S 3p. A shell may have gaps between its marks, so its centre is a mean and needn't be a level. Weight in a distant band can pull a mark far out, and the centre too.", "The shares of the highest filled and the lowest empty state are means over any states that are degenerate with them. Those within 0.3 eV can differ, since a flatter band nearby can outweigh that state.", "The rest of the states lies in shells that aren't named, such as most elements' outer s, or in no orbital, as between the atoms. Most metals' empty p shells aren't projected on, so their neighbours' counts and shares take in part of that weight.", "The empty d shell of Cs isn't projected on, so the other atoms' shares take in part of that weight.", "These states are calculated without spin–orbit coupling, which would split Cs 5p and Rb 4p.", "The remaining notes are on the crystal's structure and ground state.", "r²SCAN+rVV10 can choose the wrong magnetic order, or give one to a crystal that really has none."], "caution": "The crystal's structure or ground state is in some doubt; see the notes after the results.", "structure": {"cell": {"a": 12.644, "b": 5.406, "c": 6.923, "beta": 116.89}, "sites": [["Cs", "2a", 0, 0, 0], ["Rb", "2a", 0.3398, 0, 0.2801], ["Ru", "4b", 0.1661, 0.2502, 0.6353], ["S", "2a", 0.0053, 0, 0.5142], ["S", "2a", 0.3258, 0, 0.7533], ["S", "2a", 0.6569, 0, 0.3689], ["S", "2a", 0.678, 0, 0.9048]], "relaxed_in": "r²SCAN+rVV10", "starting_structure": "a calculated one from the Open Quantum Materials Database"}, "values": {"filled_shells": {"Cs 5p": {"electrons_per_atom": 6.0, "centre_eV": -8.79, "lower_mark_eV": -8.9, "upper_mark_eV": -8.1}, "Rb 4p": {"electrons_per_atom": 6.0, "centre_eV": -11.61, "lower_mark_eV": -11.7, "upper_mark_eV": -11.5}, "Ru 4d": {"electrons_per_atom": 6.9, "centre_eV": -3.28, "lower_mark_eV": -5.4, "upper_mark_eV": -0.4}, "S 3p": {"electrons_per_atom": 4.6, "centre_eV": -3.76, "lower_mark_eV": -5.4, "upper_mark_eV": -0.8}}, "shares_within_0.3_eV_of_the_valence_band_top_percent": {"Ru 4d": 51, "S 3p": 44, "the rest": 5}, "shares_within_0.3_eV_of_the_conduction_band_bottom_percent": {"Ru 4d": 55, "S 3p": 39, "the rest": 6}, "shares_of_the_highest_filled_state_percent": {"S 3p": 61, "Ru 4d": 36, "the rest": 3}, "shares_of_the_lowest_empty_state_percent": {"Ru 4d": 55, "S 3p": 32, "the rest": 13}}, "ground_state": {"method": "r²SCAN+rVV10", "program": "our DFT code", "energy_above_hull_meV_per_atom": 93, "magnetic_order": "antiferromagnetic"}, "notes_on_the_results": {"notes": ["The highest energy at which Cs 5p holds most of the states is −8.60 eV, and the next band begins 2.15 eV above that. The highest energy at which Rb 4p holds most of the states is −11.50 eV, and the next band begins 2.55 eV above that.", "The remaining notes are on the crystal's structure and ground state.", "The crystal's relaxation began in space group Imm2 with 8 atoms in the primitive cell, and didn't keep that symmetry.", "Calculated moments can open a gap as narrow as this crystal's in one that is really a metal, as r²SCAN's do in TaSe₂, though a real gap may also be wider.", "The ground state leaves out spin–orbit coupling, which is strong on Ru, and can change or remove the moments, and with them the order and any gap."]}, "run_times": {"this_property": ["Our DFT code, r²SCAN+rVV10 single point with density of states (16 atoms, 6×6×6 k-mesh, 12×12×12 k-mesh for the density of states, spin-polarised): 9.0 min on 16 vCPUs (Intel Xeon)."]}}